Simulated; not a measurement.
{"formula": "Cs4CdNi3F12", "space_group": "R-3m", "property": "lattice thermal conductivity", "of": {"temperature_K": 600}, "method": {"name": "the phonons' Boltzmann equation with three-phonon, four-phonon and isotope scattering but none by spins, and wave-like tunnelling between branches, on forces from r²SCAN+U", "program": "The DFT code, phono3py 4.13 and FourPhonon 1.3, with our own scripts for the force constants", "known_error": "In our tests near 300 K, some in PBEsol, crystals that were too anharmonic for this method or had imaginary modes came out at 0.3 to 4 times the measured value."}, "notes": ["An element's sites are numbered in the order in which the structure lists them.", "Wavevectors q are in the reciprocal axes of the conventional cell.", "The remaining notes are on the crystal's structure and ground state.", "In our tests on five chlorides and bromides, the gap in r²SCAN with a U was up to 1.5 eV too narrow. We have tested no fluoride, whose gap may be several eV too narrow.", "r²SCAN+U can choose the wrong magnetic order, or give one to a crystal that really has none."], "caution": "Some of these results are doubtful; see the notes after them.", "values": {"conductivity_W_per_m_K": null}, "structure": {"cell": {"a": 6.208, "c": 30}, "sites": [["Cs", "6c", 0, 0, 0.1298], ["Cs", "6c", 0, 0, 0.2859], ["Cd", "3a", 0, 0, 0], ["Ni", "3b", 0, 0, 0.5], ["Ni", "6c", 0, 0, 0.4102], ["F", "18h", 0.1414, 0.8586, 0.4562], ["F", "18h", 0.1591, 0.8409, 0.6251]], "relaxed_in": "r²SCAN+U (U = 2.4 eV on Ni)", "starting_structure": "a measured one from the Crystallography Open Database"}, "ground_state": {"method": "r²SCAN+U", "program": "dft", "energy_above_hull_meV_per_atom": 0, "magnetic_order": "antiferromagnetic"}, "notes_on_the_results": {"notes": ["The conductivity isn't settled, since in displacements as large as thermal motion's at 600 K the cubic forces are 37.4% of the harmonic ones, and we trust force constants of the lattice at rest only up to 30%. The fitted force constants give no imaginary phonon.", "Its phonons' widths are on average 8.3% of their frequencies, where we trust this perturbation theory only up to 8%. The solution itself came to 0.97 W/(m K), as a mean over directions. That and the figures below may be far off, and count as no values. In our tests, crystals that were too anharmonic mostly came out at 0.4 to 0.9 times their measured conductivities, but CuI at 4 times. The force constants were fitted to the forces in 36 randomly displaced supercells, with Born charges found by perturbation theory with PBEsol+U, on the crystal as relaxed in that, with a U of 6.2 eV on Ni.", "By direction, the solution came to 0.88 W/(m K) in the plane of a and b, and 1.15 along c.", "The forces are those of the antiferromagnetic state that was calculated, at 0 K. Its spins then have less symmetry than the crystal, so the fit averages the force constants over their domains, and misses the harmonic forces by 0.3%. Heat that the spins carry is left out, and so is their scattering of phonons. That scattering would lower the lattice's part, above all where the spins are disordered. In our test at 300 K, MnF₂, MnO and MnTe, and NiO and Fe₂O₃ with a U, came out at 0.7 to 1.4 times their measured conductivities, but Cr₂O₃ at 3.4 times.", "The heat capacity is 2.41 MJ/(m³ K). In displacements as large as classical thermal motion's, the cubic forces are 37% of the harmonic ones. The strongest bonds set that figure, which says little of a loosely held atom. Over all the modes, most of which carry little heat, the phonons' widths are on average 8.3% of their frequencies. Four-phonon collisions make 18% of the scattering of those that carry the heat.", "Half of the heat is carried by phonons below 38 cm⁻¹, and nine tenths below 149, in a spectrum that reaches 484 and whose widest gap runs from 295 to 327. Half is carried by free paths of over 8.3 nm, in modes that hold 0.56% of the heat capacity. Half is carried by phonons that are faster than 2.0 km/s, and half by those that live longer than 3.8 ps. These medians follow whichever modes still carry the heat, so more scattering can raise them.", "By frequency, in steps of 25 cm⁻¹ from zero, the shares of the heat are 25, 43, 14, 4, 3, 2, 2, 2 and 2%, with 5% above 225. By branch, counted from the lowest at each wavevector, the first 6 carry 21, 24, 25, 3, 3 and 2%, and the other 54 together 21%.", "These are the 8 modes with the largest shares of the heat on this mesh of 441 wavevectors, each with its number of equivalent wavevectors, its frequency, speed and lifetime, and their joint share: branch 3 at q = (1/7, 0, 0), ×6, 35 cm⁻¹, 3.7 km/s, 6.4 ps, 5.4%; branch 3 at q = (1/7, 0, 1/3), ×6, 37 cm⁻¹, 3.7 km/s, 5.7 ps, 4.0%; branch 3 at q = (0, 0, 1/3), ×2, 16 cm⁻¹, 4.4 km/s, 30 ps, 3.9%; branch 3 at q = (0, 1/7, 1/3), ×6, 38 cm⁻¹, 3.7 km/s, 5.1 ps, 3.5%; branch 2 at q = (1/7, 0, 0), ×6, 19 cm⁻¹, 2.1 km/s, 12 ps, 3.3%; branch 2 at q = (0, 1/7, 1/3), ×6, 21 cm⁻¹, 2.1 km/s, 10 ps, 2.5%; branch 1 at q = (1/7, 0, 0), ×6, 19 cm⁻¹, 2.0 km/s, 9.6 ps, 2.5%; branch 2 at q = (1/7, 0, 1/3), ×6, 21 cm⁻¹, 2.1 km/s, 10 ps, 2.4%. The modes nearest Γ also stand for the longer waves that the mesh misses, so their shares, and those of the lowest frequencies, depend on the mesh. The four-phonon rates are sampled at random, so the lifetime and share of a mode that is scattered mostly that way can be far off.", "It would be 15% higher without four-phonon scattering, the same with one isotope of each element, and the same by relaxation times, which treat every collision as resisting the flow. Tunnelling between modes gives 37% of it, or 0.36 W/(m K), which is left out of the shares of the heat above. Our own correction for the longest sound waves, which phono3py's mesh samples poorly, gives 7% of the conductivity. In grains of 100 nm, whose walls scatter every phonon, it is 0.89 W/(m K), or 92% as much. That includes 0.36 W/(m K) of tunnelling, which was calculated again with the walls' scattering added to the modes' widths. Of the heat in those grains, tunnelling aside, half is carried below 40 cm⁻¹ and nine tenths below 162, and the lowest three branches carry 67%. With tunnelling, the conductivity within such a grain is 0.81 W/(m K) along a, 0.81 along b and 1.06 along c. Tunnelling isn't calculated again for the mean values without four-phonon scattering and with one isotope of each element, but is held at 0.36 W/(m K).", "By the fitted force constants, the lowest optical mode at Γ is 62 cm⁻¹, moving the atoms mostly perpendicular to c, with 81% of its kinetic energy on Cs (54% on Cs1 and 27% on Cs2); and the lowest mode of the waves that double the cell, at q = (0, 0, 3/2), is 32 cm⁻¹, moving the atoms mostly perpendicular to c, with 48% of its kinetic energy on Cs (42% on Cs2), 22% on F (18% on F2), 17% on Cd and 12% on Ni (12% on Ni2). Under 40 cm⁻¹ the fit can be off by tens of cm⁻¹, and can hide a weak instability. A mode can be low because its atoms are heavy, so these shares needn't show which atom is held most loosely.", "At 600 K its phonons are strongly damped. Heat then also shifts their frequencies, which is left out, and can change the value by a third or more.", "A separate calculation of its harmonic spectrum, by frozen waves, found no imaginary mode at its own wavevectors."]}, "run_times": {"this_property": ["Drawing of randomly displaced supercells: 3 s on 4 vCPUs (AMD EPYC).", "r²SCAN+U single point, 40 runs (spin-polarised): from 20 s (120 atoms, 1 k-point) to 2.0 min (200 atoms, 2 k-points) on 16 vCPUs (AMD EPYC), summing to 40 min.", "PBEsol+U single point, 2 runs (40 atoms, spin-polarised): 15 s (18 k-points) and 24 s (54 k-points) on 16 vCPUs (AMD EPYC).", "PBEsol+U relaxation (40 atoms, 18 k-points, spin-polarised, 6 steps): 15 s on 16 vCPUs (AMD EPYC).", "PBEsol+U single point with band energies, 2 runs (40 atoms, 54 k-points, spin-polarised): 33 s (bands at 10 k-points) and 45 s (bands at 46 k-points) on 16 vCPUs (AMD EPYC).", "PBEsol+U DFPT permittivity and Born charges with their ground state (40 atoms, 18 k-points, further k-points of its own for the field's response, spin-polarised): 2.7 min on 16 vCPUs (AMD EPYC).", "phono3py and FourPhonon, phonon Boltzmann transport with three-phonon scattering and randomly sampled four-phonon processes, after a fit of force constants to given forces (20 atoms, 441 three-phonon q-points): 6.4 min on 16 vCPUs (AMD EPYC).", "Together these used 14 vCPU-hours."]}}